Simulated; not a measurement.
{"formula": "CrRu2", "space_group": "C2/m", "property": "altermagnetism and spin splitting", "method": {"name": "r²SCAN", "program": "dft", "known_error": "Its classing of a given order agreed with a second analysis for all 137 antiferromagnets in our tests, so it is as sure as the calculated order and structure."}, "notes": ["The remaining notes are on the crystal's structure and ground state.", "r²SCAN puts the magnetic metals Cr, Fe and Co too low in energy beside many of their compounds, so one that has been made can seem unstable, most of all where that element is among its competing phases.", "r²SCAN can give a metal moments that are too large, or that the real one lacks, and can choose the wrong order."], "caution": "The crystal's structure or ground state is in some doubt; see the notes after the results.", "structure": {"cell": {"a": 9.691, "b": 2.69, "c": 6.338, "beta": 103.94}, "sites": [["Cr", "4i", 0.0299, 0, 0.3065], ["Ru", "4i", 0.3023, 0, 0.36], ["Ru", "4i", 0.3605, 0, 0.972]], "relaxed_in": "r²SCAN", "starting_structure": "a calculated one from the Alexandria database"}, "values": {"is_altermagnet": false, "largest_spin_moment_within_a_sphere_μB": 2.42}, "ground_state": {"method": "r²SCAN", "program": "dft", "energy_above_hull_meV_per_atom": 77, "magnetic_order": "antiferromagnetic"}, "notes_on_the_results": {"notes": ["In the calculated order, spins are opposed in all of the Cr–Cr pairs at 2.65 Å and in all at 2.69 Å. The real crystal's pattern can be another.", "It isn't an altermagnet, since a translation takes one spin's atoms to the other's, which makes the two spins' bands the same at every k-point. None of the orders that were searched is one.", "The remaining notes are on the crystal's structure and ground state.", "In its magnetic order, a distortion shifts atoms by up to 0.03 Å, which is averaged out in the structure that is given."]}}